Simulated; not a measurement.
{"formula": "RbNa2NpO5", "space_group": "Immm", "property": "refractive index and optical absorption", "method": {"name": "r²SCAN by independent particles, moved to HSE06's gap, without excitons, local fields, phonons or spin–orbit coupling", "program": "dft", "known_error": "In our tests on 54 crystals with direct gaps over 1.2 eV, it missed the refractive index measured below the gap by 3% on average, while Abbe numbers were about a quarter too high, and absorption near the edge was often only half the measured."}, "notes": ["The onsets share the error of HSE06's gap. In our three tests on gaps that end in an empty f level, HSE06 without spin–orbit coupling lay 0 to 1.1 eV above the measured optical gap.", "The remaining notes are on the crystal's structure and ground state.", "Where empty 5f levels set the gap, that in r²SCAN can be far narrower than a hybrid functional's, and we haven't tested it against measurement.", "With spin–orbit coupling a gap in r²SCAN is usually too narrow, so it needn't be nearer the real one than the gap without."], "caution": "Some of these results are doubtful; see the notes after them.", "values": {"refractive_index_at_long_wavelengths": 1.87, "electronic_permittivity": 3.51, "refractive_index_at_589_nm": 1.93, "refractive_index_at_589_nm_by_polarisation": {"along a": 1.91, "along b": 1.94, "along c": 1.95}, "birefringence_at_long_wavelengths": 0.053, "birefringence_at_589_nm": 0.037, "abbe_number": 20, "onset_of_direct_absorption_at_1_per_μm_eV": 4.15, "onset_above_band_gap_eV": 1.04, "onset_of_direct_absorption_at_10_per_μm_eV": 4.21, "direct_absorption_at_589_nm_per_μm": 0, "efficiency_of_an_ideal_solar_cell_0.5_μm_thick_by_direct_absorption_percent": 0.4}, "structure": {"cell": {"a": 4.369, "b": 6.09, "c": 10.736}, "sites": [["Rb", "2a", 0, 0, 0], ["Na", "4j", 0.5, 0, 0.275], ["Np", "2c", 0.5, 0.5, 0], ["O", "2d", 0.5, 0, 0.5], ["O", "8l", 0, 0.2206, 0.3705]], "relaxed_in": "r²SCAN", "starting_structure": "a calculated one from the Alexandria database"}, "ground_state": {"method": "r²SCAN", "program": "dft", "energy_above_hull_meV_per_atom": 35, "magnetic_order": "none"}, "notes_on_the_results": {"notes": ["Every transition is moved up by 1.80 eV, which makes the least direct gap 3.17 eV, as in HSE06. The band gap in HSE06 is 3.11 eV, and without phonons nothing is absorbed between the two.", "The transition across r²SCAN's least direct gap, at Γ, is forbidden or nearly so: its Kane energy 2|p|²/m is under 0.01 eV. No transition at that point up to 3.0 eV higher has a mean Kane energy of 1 eV.", "Direct absorption that is under 1 per μm, but can still matter in a thick piece, begins at the least direct gap of 3.17 eV.", "The polarisations' onsets lie close together: their spread, from where one reaches 1 per μm to where all do, is 0.04 eV.", "Up to 10 eV, the mean ε₂, smoothed by 0.1 eV, has peaks of 5.1 at 4.4 eV, 3.6 at 6.3 eV and 5.8 at 8.5 eV.", "Sunlight (AM1.5G) offers 1.3 mA/cm² above the band gap of 3.11 eV, of which a film 500 nm thick on a mirror, with no reflection at its front, absorbs 0.2 by direct transitions. With only the radiative loss of a perfect absorber with that gap, a film's efficiency would be 0.4%. That is as uncertain as the absorption near the edge.", "The shift exceeds the gap that it corrects, so the strength of the absorption near the edge is uncertain. With an empty 5f shell, the real absorption can begin far under HSE06's gap. UO₃'s begins about 1 eV under it (Wei et al., Chem. Sci. 16, 6744, 2025), and uranyl salts absorb from 2.5 eV (Skrodzki et al., Sci. Rep. 8, 11629, 2018), though our HSE06 gives UO₂F₂ a gap of 5.0 eV. If p, d or f levels of Np form a band edge, spin–orbit coupling mixes them, which can brighten a weak or forbidden transition, though not one that parity forbids. r²SCAN misplaces the f levels of Np, so the transitions from or to them are unreliable.", "Spin–orbit coupling, which is left out, narrows the least direct gap by 0.41 eV, and may move the onsets by as much. A solar cell's efficiency could be far from this one."]}, "run_times": {"this_property": ["HSE06 single point with band energies (9 atoms, 135 k-points, bands at 7 k-points): 88 s on 16 vCPUs (Intel Xeon).", "r²SCAN single point with independent-particle optics, 2 runs (9 atoms, 120 k-points): 12 s (1 k-point for the optics, 25 empty bands) and 2.5 min (42 empty bands, k·p interpolation between the k-points) on 4 vCPUs (Intel Xeon).", "Together these used 34 vCPU-minutes."]}}